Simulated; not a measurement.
{"formula": "Sn2P2Se6", "space_group": "P2_1/c", "property": "point defect", "of": {"defect": "I on Se's site", "site": ["Se", "4e", 0.1048, 0.1881, 0.9412]}, "method": {"name": "DD-RSH-CAM supercell at one k-point, with the atoms held where r²SCAN+rVV10 left them after a search in PBEsol, and corrected for its size", "program": "VASP 6.6.1, with our DFT code for the band gap and the permittivities, and pydefect 0.10.1 for the correction", "known_error": "Seventeen donors' levels were 0.19 eV from measured ones on average, but the six deeper than 0.1 eV were 0.4 off and the worst 1.7."}, "notes": ["Charges from +1 to −1 were calculated, in a supercell of 60 atoms whose images lie 10.3 Å apart. There, at one mean-value k-point, away from Γ, VASP relaxed 13 defect structures with PBEsol, and then, with r²SCAN+rVV10, the best at each charge that the defect held. A relaxation stops, often at its first step in the second functional, once it is predicted to gain under 4 meV more in the first or 8 meV in the second, and that gain is counted. One that runs out of steps may have up to 50 meV left. The size correction (after Kumagai and Oba) uses a static permittivity of 29 to 60 by axis. Of three sites it is on the one that is lowest at a charge of +1, by 0.01 and 0.10 eV in PBEsol. Its other charges were started only there, and on another site its levels may differ.", "VASP then ran DD-RSH-CAM on four of the defect's structures and on the perfect cell, with the atoms held. Those are the states that were stable in r²SCAN or might become so, and the hybrid hasn't tested any other charge. The valence-band top is the perfect cell's highest level, moved by r²SCAN's step from its k-point to the true top, and the gap of 1.7 eV is DD-RSH-CAM's by our DFT code. These values leave out spin–orbit coupling, which narrows the ground state's gap by 0.03 eV. DD-RSH-CAM's share of exact exchange falls from 100% at short range to 10% at long range, which is the inverse of the crystal's electronic permittivity, and is half way between at 0.4 Å.", "Only the nearest neighbours are listed, so longer bonds may be left out.", "The remaining notes are on the crystal's structure and ground state.", "The gap in r²SCAN+rVV10 is typically 20 to 30% too narrow, by our tests."], "caution": "Some of these results are doubtful; see the notes after them.", "values": {"host_band_gap_eV": 1.72, "stable_charges": [1, -1], "transition_levels": [{"charges": "+1/-1", "above_valence_band_eV": 1.22, "below_conduction_band_eV": 0.51}]}, "structure": {"cell": {"a": 6.852, "b": 7.673, "c": 11.909, "beta": 124.36}, "sites": [["Sn", "4e", 0.2482, 0.128, 0.2891], ["P", "4e", 0.1224, 0.6062, 0.0673], ["Se", "4e", 0.1048, 0.1881, 0.9412], ["Se", "4e", 0.2912, 0.6985, 0.9646], ["Se", "4e", 0.3783, 0.0065, 0.7669]], "relaxed_in": "r²SCAN+rVV10", "starting_structure": "a measured one from the Crystallography Open Database"}, "ground_state": {"method": "r²SCAN+rVV10", "program": "our DFT code", "energy_above_hull_meV_per_atom": 12, "magnetic_order": "none"}, "notes_on_the_results": {"notes": ["As the Fermi level rises through the gap, the defect's charge goes from +1 to −1. (+1/−1) lies 1.22 eV above the valence-band top and 0.51 eV below the conduction-band bottom. It takes more than one electron at once (negative U), and there the charge 0 lies 0.26 eV higher.", "Counting from the valence-band top, the study from r²SCAN+rVV10's energies, in HSE06's gap of 1.7 eV, has (+1/−1) at 1.08 eV. That puts (+1/−1) 0.63 eV below HSE06's conduction-band bottom.", "At a charge of +1, it has 1 P at 2.46 Å, where Se had 1 P at 2.18 Å. At a charge of −1, it has 3 Sn at 2.94 to 3.37 Å and 1 Se at 3.48 Å, where Se had 1 P at 2.18 Å, 2 Sn at 2.87 to 3.43 Å and 1 Se at 3.60 Å (of which 1 P is now 3.86 Å away), and one P atom has moved 1.5 Å away from the defect's site.", "Another form of this crystal is 2 meV per atom lower, so this one may be unstable to a distortion that this supercell can't hold."]}, "run_times": {"this_property": ["Our DFT code, r²SCAN DFPT permittivity and Born charges with their ground state (20 atoms, 36 k-points, further k-points of its own for the field's response): 3.1 min on 16 vCPUs (AMD EPYC).", "Our DFT code, RPA@r²SCAN dielectric matrix at one q-point with its ground state (20 atoms, 2 k-points, 2,156 empty bands, 100 eV screening cutoff): 2.0 min on 16 vCPUs (AMD EPYC).", "Our DFT code, DD-RSH-CAM single point (20 atoms, 36 k-points): 2.5 min on 32 vCPUs (AMD EPYC).", "Our DFT code, DD-RSH-CAM's screened stand-in single point with band energies (20 atoms, 36 k-points, bands at 6 k-points): 6.6 min on 32 vCPUs (AMD EPYC).", "Our DFT code, r²SCAN single point (20 atoms, 24 k-points): 20 s on 4 vCPUs (AMD EPYC).", "Our DFT code, r²SCAN single point (20 atoms, 72 k-points): 13 s on 16 vCPUs (AMD EPYC).", "Our DFT code, r²SCAN single point with band energies, 3 runs (20 atoms, 24 k-points): from 14 s (bands at 44 k-points) to 22 s (bands at 71 k-points) on 16 vCPUs (AMD EPYC), summing to 52 s.", "Our DFT code, HSE06 single point with band energies (20 atoms, 36 k-points, bands at 6 k-points): 5.8 min on 32 vCPUs (AMD EPYC).", "Our DFT code, r²SCAN single point with band energies (20 atoms, 36 k-points, bands at 4 k-points): 24 s on 4 vCPUs (AMD EPYC).", "Our DFT code, r²SCAN DFPT Γ-point phonons, permittivity and Born charges with their ground state (20 atoms, 36 k-points, further k-points of its own for the field's response): 3.4 min on 16 vCPUs (AMD EPYC).", "Our DFT code, r²SCAN DFPT Γ-point phonons with their ground state (20 atoms, 120 k-points): 3.2 min on 16 vCPUs (AMD EPYC).", "pydefect, finite-size charge corrections, 32 runs: 2 to 5 s each on 4 vCPUs, summing to 94 s.", "Its runs, timed or not, include those on the perfect crystal, and the semilocal search for the defect's structures."]}}